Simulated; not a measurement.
{"fragment": "Ta(CH3)3Cl2", "formula": "TaC3H9Cl2", "face": "ε-TaN(10-11)", "about": "Part of a network of reactions for the thermal atomic layer deposition of TaN on itself. The slab was cut from the crystal at rev-vdW-DF2's lattice (a = 5.210, c = 2.913 Å), and is 9.2 Å thick, with its lowest 58% of atoms held and N outermost. In rev-vdW-DF2 it had the lowest surface energy of 12 endings with the film's own formula, of 4 low-index faces that aren't polar, each in its smallest cell. In rev-vdW-DF2's tests of this slab with Cl, CO and an adatom, a finer k-mesh than the energies' moved an energy of adsorption by up to 0.02 eV (0.7%), a wider cell (where the site was the same) by 0.006 eV (0.3%), and more held layers by 0.03 eV (1.1%), where the percentages are of those energies' mean size. Vibrations are taken on a rigid slab, so by the reduced mass the stretch of a bond to one of its N, other than H's, can be a quarter or more too low. The film is taken to be this form of the crystal, though it may grow in another, or be amorphous.", "method": "Plane-wave PAW DFT. rev-vdW-DF2 made the structures and vibrations, from starts that learned potentials proposed, and r²SCAN+rVV10, optB88-vdW and RPBE are single points on those structures. optB88-vdW is close kin to rev-vdW-DF2, so their agreement shows little, and RPBE has no dispersion, so it binds large fragments too weakly. A star marks what is adsorbed. Each fragment is alone in its cell on a clean face, where a film that grows is crowded and rough. Energies are electronic, with no zero-point energy unless they say so. The slab is Ta48N48, with its lowest 56 atoms held, in a cell of 1.12 nm² by 27.5 Å, with a dipole correction. Its k-mesh is 2×2 shifted for structures and 3×3 shifted for energies, which are extrapolated from a Gaussian smearing of 0.2 eV. Each energy had a search for lower electronic states. rev-vdW-DF2's also tested for a magnet, and the other methods have spin only where it found one. Free molecules and solids were relaxed in rev-vdW-DF2 too, in cells and meshes of their own, and each method has one cutoff for them and the slab. Atoms count as bonded within 1.22 times the sum of their covalent radii plus 0.1 Å, and hollows of different stacking aren't told apart. Wavenumbers are with the slab held still, so by the reduced mass the stretch of a bond to one of its atoms is too low, by up to about half where that atom is much the lighter.", "search": "The learned potential PET-MAD relaxed 112 starts, which were made by bringing the free molecule down onto the face, and as that could put its centre on the slab, 72 more that were docked. It then tried 96 changes to the lowest. Another learned potential relaxed 144 more starts. DFT relaxed 5 of the proposed structures.", "known_errors": ["Against 9 binding energies of H, O and small molecules on Ru, Rh and Ir, derived from measurements, the mean absolute error was 0.33 eV (29% of the mean size) in rev-vdW-DF2, 0.49 (43%) in r²SCAN+rVV10, 0.33 (29%) in optB88-vdW and 0.29 (25%) in RPBE. In rev-vdW-DF2, all of them were too strong. RPBE's error is mostly that of NH₃ and two alkanes, which it binds too weakly or not at all. In rev-vdW-DF2, 7 differences between them of over 0.2 eV (0.61 on average) were 25% off, and 100% had the right sign. So rev-vdW-DF2 missed our pass mark (0.2 eV and 25%, with differences under 50% off and 85% right in sign). Trends between faces are barely tested. No measured case had a halogen, a precursor or a large ligand, or was on Mo or a compound.", "In all 26 whole reactions that were checked against tabulated enthalpies (of metal halides, carbonyls and RuO₄), all four methods put the way from the gaseous precursor to the film too far uphill, by a mean 1.6 to 1.9 eV a molecule (47% to 57% of the mean size). Their spread doesn't show this error, and how it's shared among the steps is unknown.", "A random 75 early fragments were searched again, about three times as hard and from another seed. In rev-vdW-DF2 that found a state over 0.1 eV lower (3% of a mean formation energy) in 6 of them, by at most 0.8 eV. The larger ones among them had had about 50 to 65 starts on PET-MAD, where later ones have 112."], "first_starts_that_became_something_else_on_PET-MAD": {"Ta(CH3)3Cl* + Cl*": 27, "Ta(CH3)3* + 2 Cl*": 5, "Ta(CH3)2Cl* + CH3* + Cl*": 3, "Ta(CH3)2Cl2* + CH3*": 1}, "adsorption_energy_eV": {"reaction": "Ta(CH3)3Cl2(g) → Ta(CH3)3Cl2*", "rev-vdW-DF2": -3.46, "r²SCAN+rVV10": -3.8, "optB88-vdW": -3.51, "RPBE": -1.54, "range": "2.26 eV, 73% of their mean size (0.34 eV without RPBE)", "signs": "agree"}, "formation_energy_eV": {"reaction": "Ta(solid) + 3 CH4(g) + 2 HCl(g) → Ta(CH3)3Cl2* + 2.5 H2(g)", "rev-vdW-DF2": -2.58, "r²SCAN+rVV10": -3.02, "optB88-vdW": -2.91, "RPBE": -0.48, "range": "2.54 eV, 113% of their mean size (0.44 eV without RPBE)", "signs": "agree"}, "desorption": {"about": "Whole, by detailed balance with an ideal gas, assuming that every collision sticks with no barrier, on 15 sites a nm². It may react sooner. The adsorbate's atoms vibrate harmonically on a rigid slab, with imaginary modes and those under 50 cm⁻¹ raised to that, which understates the entropy of what is loosely bound.", "°C": [200, 300, 400], "rev-vdW-DF2_zero_point_change_on_adsorbing_eV": 0.05, "free_energy_of_adsorption_at_10_Pa_eV": {"rev-vdW-DF2": [-1.84, -1.51, -1.18], "r²SCAN+rVV10": [-2.17, -1.84, -1.51], "optB88-vdW": [-1.89, -1.56, -1.23], "RPBE": [0.08, 0.41, 0.74]}, "log10_rate_constant_per_s": {"rev-vdW-DF2": [-15.9, -9.6, -5.3], "r²SCAN+rVV10": [-19.5, -12.6, -7.7], "optB88-vdW": [-16.5, -10.1, -5.6], "RPBE": [4.5, 7.2, 9.1], "range": [24.0, 19.8, 16.8], "range_without_RPBE": [3.6, 3.0, 2.4]}}, "in_rev-vdW-DF2": {"bonded": "Ta to 1 N and 4 Ta; C to 1 Ta; H to 1 Ta; Cl to 1 Ta (×2)", "bonds_to_the_slab_Å": {"Ta1–N(s)": [2.18], "Ta1–Ta(s)": [2.94, 3.04, 3.49, 3.61], "C6–Ta(s)": [2.34], "H7–Ta(s)": [2.12], "Cl14–Ta(s)": [2.43], "Cl15–Ta(s)": [2.47]}, "own_bonds_Å": {"Ta1–C2": 2.19, "Ta1–C6": 2.3, "C6–H7": 1.15, "Ta1–C10": 2.26, "Ta1–Cl14": 2.66, "Ta1–Cl15": 2.59}, "bader_charge_e": -0.73, "bader_charges_e": {"Ta1": 1.84, "C2": -0.41, "C6": -0.56, "C10": -0.36, "Cl14": -0.61, "Cl15": -0.59}, "work_function_eV": {"clean": 4.28, "with_it": 4.79}, "d_band_centre_of_the_bonded_atoms_when_clean_eV": 0.9, "largest_move_of_a_slab_atom_Å": 0.21, "wavenumbers_cm-1": "63 76 89 120 124 136 155 162 181 195 199 213 229 263 273 296 309 373 414 440 475 541 567 657 677 706 726 1126 1173 1262 1302 1356 1368 1394 1407 1409 2477 2872 2907 2923 2934 2998 3005 3020 3054", "poses_and_their_eV_above_it_on_the_structures_mesh": [["Ta to 1 N and 4 Ta; C to 1 Ta; H to 1 Ta; Cl to 1 Ta (×2)", 0.0], ["Ta to 1 N and 2 Ta; C to 1 Ta; H to 1 Ta; Cl to 2 Ta", 0.08], ["Ta to 1 N and 4 Ta; C to 1 Ta; Cl to 1 Ta (×2)", 0.11], ["Ta to 1 N and 4 Ta; C to 1 Ta (×2); H to 1 Ta; Cl to 1 Ta", 0.12]], "structure_Å": "Ta1 0.00 0.00 1.55; C2 2.00 0.52 2.28; H3 2.37 -0.39 2.80; H4 2.71 0.74 1.47; H5 2.02 1.34 3.02; C6 -0.60 -2.21 1.83; H7 -0.34 -3.21 1.33; H8 -1.57 -2.35 2.33; H9 0.20 -2.20 2.59; C10 -0.30 -0.02 3.78; H11 0.49 -0.63 4.24; H12 -0.21 0.99 4.22; H13 -1.27 -0.44 4.09; Cl14 -0.67 2.55 1.94; Cl15 -2.57 0.11 1.76; Ta(s) 0.74 0.47 -1.26; Ta(s) -2.65 0.39 -0.69; Ta(s) -0.45 2.98 -0.44; Ta(s) -0.49 -2.18 -0.51; N(s) 1.20 -1.10 0.10"}, "doubts": ["Some of these results are doubtful; see the notes after them."], "notes_on_the_results": {"doubts": ["In DFT 1 of its 5 starts didn't stay whole, and the lowest of those became Ta(CH3)3Cl* + Cl*, so this minimum may be a high and short-lived one, whose energy is no guide to how strongly the face binds it."]}, "run_times": ["a search for a fragment's poses with the learned potential PET-MAD (111 atoms): 1,951 s on 16 vCPUs (AMD EPYC).", "relaxations with a learned potential, and not DFT (111 atoms): 43 s on one shared H100.", "rev-vdW-DF2 relaxation of a slab, 6 runs (96 to 111 atoms): 72 to 1,377 s each on 16 vCPUs (AMD EPYC, Intel Xeon).", "rev-vdW-DF2 single point on a slab, with a search for lower electronic states, 3 runs (96 to 111 atoms): 88 to 2,124 s each on 16 vCPUs (AMD EPYC, Intel Xeon).", "r²SCAN+rVV10 single point on a slab, with a search for lower electronic states, 2 runs (96 to 111 atoms): 280 to 350 s each on 16 vCPUs (AMD EPYC).", "optB88-vdW single point on a slab, with a search for lower electronic states, 2 runs (96 to 111 atoms): 127 to 290 s each on 16 vCPUs (Intel Xeon).", "RPBE single point on a slab, with a search for lower electronic states, 2 runs (96 to 111 atoms): 103 to 134 s each on 16 vCPUs (Intel Xeon).", "a run of the DFT code that needed more memory (111 atoms): 640 s on 16 vCPUs (AMD EPYC).", "rev-vdW-DF2 single point on a slab, with a search for lower electronic states (111 atoms): 1,308 s on 32 vCPUs (Intel Xeon).", "rev-vdW-DF2 force constants of an adsorbate by finite differences in the DFT code, 3 runs (111 atoms): 1,168 to 1,727 s each on 16 vCPUs (AMD EPYC, Intel Xeon)."]}